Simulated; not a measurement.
{"formula": "KAuTe", "space_group": "P6_3/mmc", "property": "band gap", "method": {"name": "HSE06, without phonons or spin–orbit coupling, but for the values that name the coupling", "program": "dft", "known_error": "In our tests HSE06 closed several narrow gaps, of up to 0.3 eV, and an optical one of 0.75 eV. A zero can also be false where the real crystal has a lower symmetry."}, "notes": ["The calculation keeps the crystal's symmetry, so it could miss a gap that needs orbitals or charges to order, or atoms to pair."], "caution": "The crystal's structure or ground state is in some doubt; see the notes after the results.", "structure": {"cell": {"a": 4.696, "c": 9.538}, "sites": [["K", "2a", 0, 0, 0], ["Au", "2c", "1/3", "2/3", 0.25], ["Te", "2d", "1/3", "2/3", 0.75]], "relaxed_in": "r²SCAN+rVV10", "starting_structure": "a measured one from the Crystallography Open Database"}, "values": {"band_gap_eV": 0.0, "band_gap_with_spin_orbit_eV": 0.0}, "ground_state": {"method": "r²SCAN+rVV10", "program": "dft", "energy_above_hull_meV_per_atom": 0, "band_gap_eV": 0.0, "band_gap_with_spin_orbit_eV": 0.0, "magnetic_order": "none"}, "notes_on_the_results": {"notes": ["The bands touch, cross or nearly do, so any gap is under 0.05 eV.", "The band edges aren't followed once the gap has closed, so how far the bands overlap or have crossed is unknown.", "When HSE06 is made self-consistent with spin–orbit coupling, any gap is still under 0.05 eV.", "The remaining notes are on the crystal's structure and ground state.", "The ground state's bands, in r²SCAN+rVV10, touch or overlap only slightly, and that functional can close a real gap."]}, "run_times": {"this_property": ["HSE06 single point with band energies (6 atoms, 108 k-points, bands at 2 k-points): 30 s on 16 vCPUs (AMD EPYC).", "HSE06+SOC single point with band energies (6 atoms, 108 k-points, bands at 2 k-points): 3.2 min on 16 vCPUs (AMD EPYC).", "Together these used 60 vCPU-minutes."]}}